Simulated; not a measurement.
{"material": "AlN with In on 8.33% of the cation sites and Gd on 8.33% of the cation sites, stress-free", "series": ["AlN with 4 X on cation sites and 4 Gd on cation sites, in a cell of 48 formula units, stress-free: the element X changes", "AlN with 4 In on cation sites and 4 X on cation sites, in a cell of 48 formula units, stress-free: the element X changes", "AlN with n In on cation sites and n Gd on cation sites, in a cell of 48 formula units, stress-free: the number n changes"], "method": "Plane-wave PAW DFT in our DFT code, with static nuclei, in a neutral periodic cell of 48 formula units, Al40In4Gd4N48. Structures were searched with the learned potential PET-MAD, which also proposed the steps, and relaxed on r²SCAN+rVV10's forces at the k-point (¼, ¼, ¼). Values in r²SCAN, PBEsol and LDA are each relaxed again in that functional, on its own lattice, and HSE06's are single points on the r²SCAN+rVV10 structures. Energies, gaps and charges are taken on four k-points that include Γ, after a search for lower electronic states, which also tries spin in the main method, and in the others if the gap is narrow. A gap is between the last filled and the first empty level there, a defect's included. The smooth cutoff is centred at 570 eV, or 510 eV in HSE06. The cell's size and c/a are free, and it keeps its hexagonal shape. The cations are in one fixed quasi-random arrangement. The 4f shell of Gd is held in the core. Coordinations are Hoppe's effective ones, with their weighted bond lengths. The dopants' and vacancies' sites aren't searched again in the reversed state, so it can differ in energy. Uniform reversal is a climbing elastic band on which the columns of atoms along c are held in step. The atoms are otherwise free. A barrier is its top over the starting state. That top wasn't tested for a second unstable direction, so a lower way may lie beside it. The polarisation is half the charge that a reversal moves along c, by Berry phases. Those phases, and the images' and the reversed state's energies, are at (¼, ¼, ¼). The steepest slope is the field along c at which the band's own path would run downhill throughout. Nothing is relaxed in a field, so it only estimates the intrinsic coercive field. Real films switch by nuclei and moving walls, at lower fields. The free path holds no atoms, and its barrier depends on the cell's size. It was searched with PET-MAD, on which its way between the saddles rests. The other methods have only the saddle that is highest in the main one.", "known_errors": ["The checks against measurements give mean differences, for r²SCAN+rVV10 unless another method is named. Our marks were set beforehand. A value's is in brackets, and changes between compositions or stresses have to be within 50% of their size, with 80% going the right way.", "The polarisation, against the remanent one of AlScN, AlBN, AlYN, AlGdN, GaScN and ZnMgO films: 7% off on 15 values (mark 10%); the changes are 37% off; 6 of 6 go the right way. This met our marks.", "The steepest slope of a uniform reversal's energy against its polarisation, in stress-free cells, against alloy films' coercive fields: 4.0 times as large on 9 values (mark 50%). This missed our marks. In clamped AlScN it's 6 times. Films switch by nuclei and moving walls.", "That slope's relative changes, against those of coercive fields: the changes are 39% off; 12 of 14 go the right way. This met our marks.", "Barriers have no measured values. Other dopants weren't checked, nor the effects of vacancies.", "VASP's r²SCAN+rVV10 differs by 1% on 6 barriers (of 228 meV per formula unit on average).", "In undoped crystals, on 24 barriers (of 409 meV per formula unit on average), the differences from the RPA are 3% for r²SCAN+rVV10, 4% for r²SCAN, 8% for PBEsol, 4% for LDA and 2% for HSE06.", "The free path is searched twice, the second time harder, and the lower sound one is kept. ", "Our DFT code warns that the Berry phases' mesh is coarse, but 2×2×4 k-points changed 7 polarisations by 0.2% at most.", "Another quasi-random arrangement of the dopants changed 12 uniform barriers by 4% on average, and 19 meV per formula unit at most."], "starting_state": {"r²SCAN+rVV10": {"a_A": 3.199, "c_A": 5.105, "c_over_a": 1.596, "mean_u": 0.3828, "least_and_most_buckling_of_a_column_A": [0.3, 0.7], "volume_per_cation_site_A3": 22.63, "by_element": {"Al": {"coordination": 4.0, "bond_A": 1.905, "bader_charge_e": 2.49}, "In": {"coordination": 4.0, "bond_A": 2.128, "bader_charge_e": 1.54}, "Gd": {"coordination": 4.0, "bond_A": 2.22, "bader_charge_e": 1.85}, "N": {"coordination": 3.7, "bond_A": 1.921, "bader_charge_e": -2.36}}}, "gap_eV": {"r²SCAN+rVV10": 3.38, "HSE06": 4.17}}, "uniform_reversal": {"by the layered hexagonal structure": {"motion": "Each buckled layer flattens, and buckles the other way.", "barrier_meV_per_formula_unit": {"r²SCAN+rVV10": 279.0, "r²SCAN": 288.1, "PBEsol": 238.4, "LDA": 240.6, "HSE06": 276.7}, "polarisation_uC_per_cm2": {"r²SCAN+rVV10": 125.7, "r²SCAN": 125.4, "PBEsol": 124.9, "LDA": 127.0}, "steepest_slope_as_a_field_there_and_back_MV_per_cm": {"r²SCAN+rVV10": [32.5, 31.7], "r²SCAN": [33.2, 32.4], "PBEsol": [28.2, 27.8], "LDA": [28.9, 28.5]}, "reversed_state's_energy_meV_per_formula_unit": {"r²SCAN+rVV10": 4.3, "r²SCAN": 4.2, "PBEsol": 4.3, "LDA": 4.6}, "r²SCAN+rVV10": {"anions'_mean_travel_against_the_cations_A": 1.195, "effective_charge_of_an_anion_over_that_travel_e": -2.97, "images": {"charge_switched_uC_per_cm2": [0.0, 7.1, 17.4, 32.3, 54.0, 85.1, 125.3, 165.8, 196.7, 218.4, 233.5, 244.1, 251.3], "energy_meV_per_formula_unit": [0.0, 16.6, 62.1, 128.0, 201.4, 259.7, 279.0, 259.7, 202.7, 131.0, 65.9, 20.5, 4.3], "largest_force_left_eV_per_A": 0.08}}, "top": {"r²SCAN+rVV10": {"a_A": 3.383, "c_A": 4.361, "c_over_a": 1.289, "mean_u": 0.4995, "least_and_most_buckling_of_a_column_A": [-0.01, 0.01], "volume_per_cation_site_A3": 21.61, "by_element": {"Al": {"coordination": 4.3, "bond_A": 1.953, "bader_charge_e": 2.51}, "In": {"coordination": 4.8, "bond_A": 2.155, "bader_charge_e": 1.63}, "Gd": {"coordination": 4.8, "bond_A": 2.239, "bader_charge_e": 1.86}, "N": {"coordination": 4.1, "bond_A": 1.974, "bader_charge_e": -2.38}}}, "gap_eV": {"r²SCAN+rVV10": 2.78, "HSE06": 3.49}}}}, "lowest_free_path_found": {"search": "PET-MAD relaxed 10 paths, towards 1 reversed state. The one that was kept, by its r²SCAN+rVV10 top, began as the route by the layered hexagonal structure, taken by single columns. It has 20 high summits in PET-MAD, of which r²SCAN+rVV10 refined 1.", "barrier_meV_per_formula_unit": {"r²SCAN+rVV10": 82.8, "r²SCAN": 78.8, "PBEsol": 81.8, "LDA": 86.0, "HSE06": 79.3}, "r²SCAN+rVV10": {"barrier_eV_per_cell": 3.97, "barrier_over_the_lowest_uniform_one": 0.3, "columns_at_the_top": {"under a fifth of the way": 10, "on their way": 1, "over four fifths of the way": 13}}, "top": {"r²SCAN+rVV10": {"a_A": 3.209, "c_A": 5.174, "c_over_a": 1.612, "mean_u": 0.5136, "least_and_most_buckling_of_a_column_A": [-0.75, 0.68], "volume_per_cation_site_A3": 23.08, "by_element": {"Al": {"coordination": 3.9, "bond_A": 1.897, "bader_charge_e": 2.49}, "In": {"coordination": 3.9, "bond_A": 2.133, "bader_charge_e": 1.56}, "Gd": {"coordination": 4.0, "bond_A": 2.223, "bader_charge_e": 1.87}, "N": {"coordination": 3.6, "bond_A": 1.913, "bader_charge_e": -2.36}}}, "gap_eV": {"r²SCAN+rVV10": 3.21, "HSE06": 3.95}}}, "changes": {"from": "AlN, stress-free", "the barrier to uniform reversal by the layered hexagonal structure, in meV per formula unit": {"r²SCAN+rVV10": 52.8, "r²SCAN": 53.3, "PBEsol": 43.9, "LDA": 46.5, "HSE06": 53.1, "methods_agree_on_the_sign": "yes"}, "the barrier on the lowest free path found, in meV per formula unit": {"r²SCAN+rVV10": -12.2, "r²SCAN": -12.6, "PBEsol": -10.7, "LDA": -10.0, "HSE06": -12.7, "methods_agree_on_the_sign": "yes"}, "the polarisation that reverses by the layered hexagonal structure, in μC/cm²": {"r²SCAN+rVV10": -9.3, "r²SCAN": -9.3, "PBEsol": -8.9, "LDA": -9.0, "methods_agree_on_the_sign": "yes"}}, "r²SCAN+rVV10_structure_at_the_top_by_the_layered_hexagonal_structure": {"cell_A": [[10.148, 0.0, 0.0], [0.0, 11.718, 0.0], [0.0, 0.0, 8.722]], "fractional_positions": {"Al": "0.9994 0.0023 0.9679; 0.1597 0.2450 0.9699; 0.9976 0.1616 0.2196; 0.1628 0.4082 0.2079; 0.9954 0.0026 0.4740; 0.1569 0.2470 0.4713; 0.9983 0.1645 0.7217; 0.1559 0.4061 0.7335; 0.0044 0.5049 0.9584; 0.1564 0.7599 0.9633; 0.0060 0.6748 0.2200; 0.1602 0.9256 0.2135; 0.0014 0.5033 0.4850; 0.1565 0.7610 0.4785; 0.9983 0.6697 0.7226; 0.1594 0.9247 0.7278; 0.3281 0.0034 0.9694; 0.5019 0.2420 0.9746; 0.3279 0.1712 0.2122; 0.5023 0.3986 0.2143; 0.5055 0.2399 0.4651; 0.3283 0.1667 0.7279; 0.3314 0.4836 0.9709; 0.4999 0.7574 0.9556; 0.4974 0.9295 0.2205; 0.5032 0.7613 0.4864; 0.5017 0.9252 0.7215; 0.8347 0.2486 0.9586; 0.6705 0.1613 0.2265; 0.6735 0.9988 0.4728; 0.8349 0.2460 0.4828; 0.6698 0.1619 0.7148; 0.8389 0.4174 0.7220; 0.6679 0.4986 0.9587; 0.8404 0.7507 0.9608; 0.8423 0.9186 0.2271; 0.6726 0.4977 0.4827; 0.8402 0.7524 0.4818; 0.6726 0.6719 0.7212; 0.8380 0.9170 0.7156", "In": "0.3287 0.0055 0.4707; 0.5077 0.4020 0.7233; 0.3277 0.6693 0.7228; 0.6723 0.9988 0.9714", "Gd": "0.3251 0.6653 0.2169; 0.3316 0.4887 0.4737; 0.8438 0.4138 0.2209; 0.6676 0.6727 0.2211", "N": "0.9993 0.0042 0.2194; 0.1569 0.2454 0.2138; 0.9980 0.1636 0.4764; 0.1410 0.4029 0.4732; 0.9965 0.0034 0.7220; 0.1622 0.2440 0.7268; 0.9953 0.1650 0.9647; 0.1571 0.4089 0.9676; 0.0294 0.5182 0.2187; 0.1487 0.7696 0.2133; 0.0031 0.6668 0.4802; 0.1490 0.9179 0.4722; 0.0036 0.5032 0.7243; 0.1471 0.7652 0.7287; 0.9993 0.6673 0.9621; 0.1633 0.9245 0.9686; 0.3287 0.0068 0.2092; 0.5023 0.2356 0.2183; 0.3288 0.1874 0.4667; 0.5267 0.3992 0.4610; 0.3276 0.0030 0.7309; 0.5000 0.2230 0.7206; 0.3299 0.1701 0.9731; 0.5050 0.4073 0.9741; 0.3338 0.4662 0.2021; 0.4945 0.7765 0.2194; 0.3295 0.6907 0.4788; 0.5120 0.9203 0.4782; 0.3191 0.4834 0.7413; 0.5150 0.7628 0.7222; 0.3320 0.6675 0.9624; 0.4860 0.9181 0.9630; 0.6704 0.9981 0.2321; 0.8345 0.2287 0.2240; 0.6710 0.1629 0.4727; 0.8376 0.4178 0.4897; 0.6739 0.9994 0.7112; 0.8333 0.2486 0.7166; 0.6706 0.1785 0.9683; 0.8391 0.4158 0.9525; 0.6490 0.4880 0.2146; 0.8558 0.7611 0.2267; 0.6672 0.6665 0.4893; 0.8368 0.9169 0.4734; 0.6800 0.5067 0.7260; 0.8370 0.7534 0.7154; 0.6699 0.6706 0.9524; 0.8506 0.9087 0.9689"}}, "run_times": ["one route's r²SCAN+rVV10 relaxations and elastic bands in our DFT code, with starts and steps from PET-MAD (96 atoms): 678 s on 8 vCPUs (AMD EPYC 9755).", "a search for paths with PET-MAD, and its r²SCAN+rVV10 saddles in our DFT code, 2 runs (96 atoms): 2,648 to 8,342 s each on 16 vCPUs (AMD EPYC 9755).", "r²SCAN+rVV10 single points in our DFT code, with a search for lower electronic states and Bader charges (96 atoms): 688 s on 8 vCPUs (AMD EPYC 9755).", "the phases, bands and saddle relaxed again in r²SCAN, in our DFT code, with steps from PET-MAD (96 atoms): 514 s on 8 vCPUs (AMD EPYC 9755).", "r²SCAN single points in our DFT code, with a search for lower electronic states (96 atoms): 269 s on 8 vCPUs (AMD EPYC 9755).", "the phases, bands and saddle relaxed again in PBEsol, in our DFT code, with steps from PET-MAD (96 atoms): 394 s on 8 vCPUs (AMD EPYC 9755).", "PBEsol single points in our DFT code, with a search for lower electronic states (96 atoms): 202 s on 8 vCPUs (AMD EPYC 9755).", "the phases, bands and saddle relaxed again in LDA, in our DFT code, with steps from PET-MAD (96 atoms): 349 s on 8 vCPUs (AMD EPYC 9755).", "LDA single points in our DFT code, with a search for lower electronic states (96 atoms): 195 s on 8 vCPUs (AMD EPYC 9755).", "HSE06 single points in our DFT code, with a search for lower electronic states (96 atoms): 35 s on one H100.", "r²SCAN+rVV10 single points in our DFT code, with a search for lower electronic states and Berry phases (96 atoms): 450 s on 8 vCPUs (AMD EPYC 9755).", "r²SCAN single points in our DFT code, with a search for lower electronic states and Berry phases (96 atoms): 295 s on 8 vCPUs (AMD EPYC 9755).", "PBEsol single points in our DFT code, with a search for lower electronic states and Berry phases (96 atoms): 225 s on 8 vCPUs (AMD EPYC 9755).", "LDA single points in our DFT code, with a search for lower electronic states and Berry phases (96 atoms): 274 s on 8 vCPUs (AMD EPYC 9755)."]}